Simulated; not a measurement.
{"series": "added H, on diamond(111), with one H on each top C atom", "what_changes": "the coverage", "about": "These values are gathered from the members' own records, and the series may have further members that aren't given here. A pair of members is compared in the methods that have both. The methods disagree on it if two put it in opposite orders, each by more than any stated margin, and it's otherwise too close to tell if one is within that margin. Signs are counted likewise. A percentage is null where the mean size is within the margin. Agreement between methods doesn't show that they're right.", "quantities": [{"quantity": "the mean energy of 1/2 H₂(g) → H(surface), in eV", "methods_and_checks": ["r²SCAN+rVV10, on the lowest structures that a search on learned potentials and DFT's relaxations found. A mean or a change counts from the starting surface. RPBE, rev-vdW-DF2 and HSE06 are single points on the r²SCAN+rVV10 structures and lattice, and of those only rev-vdW-DF2 has dispersion. The cell keeps the untreated lattice, so a modified layer can be strained. Energies have no zero-point, thermal or spin–orbit terms, and none is a barrier. Against measurements, r²SCAN+rVV10 overbound atoms on metals by a mean 12% of their bonds (28% for halogens), where RPBE erred by 5%, and its shifts of levels were off by 38%. Both missed our marks. No binding energy was checked on a semiconductor."], "members": [{"member": "2.3 per nm², or 1/8 for each (1×1) cell of the unreconstructed face", "note": "Back bonds broken in the cell: 1. Added atoms that lie beneath a neighbour: 0.", "r²SCAN+rVV10": 1.09, "RPBE": 1.16, "rev-vdW-DF2": 1.11, "HSE06": 1.14}, {"member": "4.6 per nm², or 1/4 for each (1×1) cell of the unreconstructed face", "note": "Back bonds broken in the cell: 3. Added atoms that lie beneath a neighbour: 0. Atoms other than H, N, O, S and halogens that lie over 1.2 Å from the starting places that they best match: 1 C (up to 2.6 Å; 1 lifted by over 1.5 Å, and at most 2.1).", "r²SCAN+rVV10": 0.79, "RPBE": 0.92, "rev-vdW-DF2": 0.84, "HSE06": 0.83}, {"member": "6.8 per nm², or 3/8 for each (1×1) cell of the unreconstructed face", "note": "Back bonds broken in the cell: 3. Added atoms that lie beneath a neighbour: 0. Atoms other than H, N, O, S and halogens that lie over 1.2 Å from the starting places that they best match: 1 C (up to 2.9 Å; 1 lifted by over 1.5 Å, and at most 2.2).", "r²SCAN+rVV10": 0.43, "RPBE": 0.58, "rev-vdW-DF2": 0.49, "HSE06": 0.45}, {"member": "9.1 per nm², or 1/2 for each (1×1) cell of the unreconstructed face", "note": "Back bonds broken in the cell: 8. Added atoms that lie beneath a neighbour: 0. Atoms other than H, N, O, S and halogens that lie over 1.2 Å from the starting places that they best match: 8 C (up to 2.4 Å; 8 lifted by over 1.5 Å, and at most 2.0). With so many moved, another matching of the atoms could give far fewer broken and new bonds.", "r²SCAN+rVV10": 0.32, "RPBE": 0.31, "rev-vdW-DF2": 0.38, "HSE06": 0.36}, {"member": "13.7 per nm², or 3/4 for each (1×1) cell of the unreconstructed face", "note": "Back bonds broken in the cell: 34. Added atoms that lie beneath a neighbour: 3. Atoms other than H, N, O, S and halogens that lie over 1.2 Å from the starting places that they best match: 25 C (up to 5.9 Å; 23 lifted by over 1.5 Å, and at most 5.4). With so many moved, another matching of the atoms could give far fewer broken and new bonds. New bonds among the surface's own atoms: 18 C–C.", "r²SCAN+rVV10": 0.13, "RPBE": -0.16, "rev-vdW-DF2": 0.21, "HSE06": 0.08}], "agreement": {"margin": 0.03, "all methods": {"on_each_member's_sign": {"agree": 4, "disagree": 1}, "on_each_pair's_order": {"agree": 10, "disagree": 0}}, "RPBE against r²SCAN+rVV10": {"on_each_member's_sign": {"agree": 4, "disagree": 1}, "on_each_pair's_order": {"agree": 10, "disagree": 0}, "mean_difference": 0.01, "mean_absolute_difference_as_percent_of_the_mean_size": 23.6, "mean_absolute_difference_in_changes_between_members_as_percent_of_their_mean_size": 42.7}, "rev-vdW-DF2 against r²SCAN+rVV10": {"on_each_member's_sign": {"agree": 5, "disagree": 0}, "on_each_pair's_order": {"agree": 10, "disagree": 0}, "mean_difference": 0.054, "mean_absolute_difference_as_percent_of_the_mean_size": 9.8, "mean_absolute_difference_in_changes_between_members_as_percent_of_their_mean_size": 5.4}, "HSE06 against r²SCAN+rVV10": {"on_each_member's_sign": {"agree": 5, "disagree": 0}, "on_each_pair's_order": {"agree": 10, "disagree": 0}, "mean_difference": 0.02, "mean_absolute_difference_as_percent_of_the_mean_size": 7.2, "mean_absolute_difference_in_changes_between_members_as_percent_of_their_mean_size": 9.2}}}, {"quantity": "the rise of the vacuum level over the slab's inside, in eV", "methods_and_checks": ["r²SCAN+rVV10, on the lowest structures that a search on learned potentials and DFT's relaxations found. A mean or a change counts from the starting surface. RPBE, rev-vdW-DF2 and HSE06 are single points on the r²SCAN+rVV10 structures and lattice, and of those only rev-vdW-DF2 has dispersion. The cell keeps the untreated lattice, so a modified layer can be strained. Energies have no zero-point, thermal or spin–orbit terms, and none is a barrier. Against measurements, r²SCAN+rVV10 overbound atoms on metals by a mean 12% of their bonds (28% for halogens), where RPBE erred by 5%, and its shifts of levels were off by 38%. Both missed our marks. No binding energy was checked on a semiconductor. A rebuilt layer's shift of levels depends on the structure that its search ended in, which all the methods share. In 76 such layers a second search moved it by a mean 22% (0.24 eV) in r²SCAN+rVV10, and by up to 2 eV, with a change of sign. It moved 78 plain overlayers' shifts by a mean 4%, and seven of those by 0.05 to 0.5 eV."], "members": [{"member": "2.3 per nm², or 1/8 for each (1×1) cell of the unreconstructed face", "r²SCAN+rVV10": -0.09, "RPBE": -0.09, "rev-vdW-DF2": -0.09, "HSE06": -0.1}, {"member": "4.6 per nm², or 1/4 for each (1×1) cell of the unreconstructed face", "r²SCAN+rVV10": 0.02, "RPBE": 0.02, "rev-vdW-DF2": 0.0, "HSE06": 0.02}, {"member": "6.8 per nm², or 3/8 for each (1×1) cell of the unreconstructed face", "r²SCAN+rVV10": -0.09, "RPBE": -0.09, "rev-vdW-DF2": -0.1, "HSE06": -0.08}, {"member": "9.1 per nm², or 1/2 for each (1×1) cell of the unreconstructed face", "r²SCAN+rVV10": -0.21, "RPBE": -0.17, "rev-vdW-DF2": -0.23, "HSE06": -0.19}, {"member": "13.7 per nm², or 3/4 for each (1×1) cell of the unreconstructed face", "r²SCAN+rVV10": -0.07, "RPBE": -0.03, "rev-vdW-DF2": -0.1, "HSE06": -0.04}], "agreement": {"margin": 0.03, "all methods": {"on_each_member's_sign": {"agree": 3, "disagree": 0, "too_close_to_tell": 2}, "on_each_pair's_order": {"agree": 7, "disagree": 0, "too_close_to_tell": 3}}, "RPBE against r²SCAN+rVV10": {"on_each_member's_sign": {"agree": 3, "disagree": 0, "too_close_to_tell": 2}, "on_each_pair's_order": {"agree": 7, "disagree": 0, "too_close_to_tell": 3}, "mean_difference": 0.016, "mean_absolute_difference_as_percent_of_the_mean_size": 16.7, "mean_absolute_difference_in_changes_between_members_as_percent_of_their_mean_size": 25.0}, "rev-vdW-DF2 against r²SCAN+rVV10": {"on_each_member's_sign": {"agree": 4, "disagree": 0, "too_close_to_tell": 1}, "on_each_pair's_order": {"agree": 7, "disagree": 0, "too_close_to_tell": 3}, "mean_difference": -0.016, "mean_absolute_difference_as_percent_of_the_mean_size": 16.7, "mean_absolute_difference_in_changes_between_members_as_percent_of_their_mean_size": 14.6}, "HSE06 against r²SCAN+rVV10": {"on_each_member's_sign": {"agree": 4, "disagree": 0, "too_close_to_tell": 1}, "on_each_pair's_order": {"agree": 7, "disagree": 0, "too_close_to_tell": 3}, "mean_difference": 0.01, "mean_absolute_difference_as_percent_of_the_mean_size": 14.6, "mean_absolute_difference_in_changes_between_members_as_percent_of_their_mean_size": 20.8}}}, {"quantity": "the energy to take off CH(g), in eV", "methods_and_checks": ["r²SCAN+rVV10. Each value is one local removal from the lowest structure that a search found, with ligands from within 5 Å. What stays behind was only relaxed, so a value is an upper bound, and can jump by several eV between members with the atom that was within reach and how well its hole heals. All the methods share those structures, so their agreement doesn't make such a jump a trend in etching. None has been checked against a measurement. RPBE, rev-vdW-DF2 and HSE06 are single points on the r²SCAN+rVV10 structures and lattice, and of those only rev-vdW-DF2 has dispersion. The cell keeps the untreated lattice, so a modified layer can be strained. Energies have no zero-point, thermal or spin–orbit terms, and none is a barrier."], "members": [{"member": "2.3 per nm², or 1/8 for each (1×1) cell of the unreconstructed face", "note": "Bonds cut: 3 C–C. It had 1 of its 1 ligand already.", "r²SCAN+rVV10": 10.04, "RPBE": 9.68, "rev-vdW-DF2": 10.4, "HSE06": 10.38}, {"member": "9.1 per nm², or 1/2 for each (1×1) cell of the unreconstructed face", "note": "Bonds cut: 2 C–C and 1 C–H. It had 1 of its 1 ligand already.", "r²SCAN+rVV10": 9.3, "RPBE": 8.81, "rev-vdW-DF2": 9.41, "HSE06": 9.37}], "agreement": {"margin": 0.03, "all methods": {"on_each_member's_sign": {"agree": 2, "disagree": 0}, "on_each_pair's_order": {"agree": 1, "disagree": 0}}, "RPBE against r²SCAN+rVV10": {"on_each_member's_sign": {"agree": 2, "disagree": 0}, "on_each_pair's_order": {"agree": 1, "disagree": 0}, "mean_difference": -0.425, "mean_absolute_difference_as_percent_of_the_mean_size": 4.4, "mean_absolute_difference_in_changes_between_members_as_percent_of_their_mean_size": 17.6}, "rev-vdW-DF2 against r²SCAN+rVV10": {"on_each_member's_sign": {"agree": 2, "disagree": 0}, "on_each_pair's_order": {"agree": 1, "disagree": 0}, "mean_difference": 0.235, "mean_absolute_difference_as_percent_of_the_mean_size": 2.4, "mean_absolute_difference_in_changes_between_members_as_percent_of_their_mean_size": 33.8}, "HSE06 against r²SCAN+rVV10": {"on_each_member's_sign": {"agree": 2, "disagree": 0}, "on_each_pair's_order": {"agree": 1, "disagree": 0}, "mean_difference": 0.205, "mean_absolute_difference_as_percent_of_the_mean_size": 2.1, "mean_absolute_difference_in_changes_between_members_as_percent_of_their_mean_size": 36.5}}}, {"quantity": "the energy to take off CH₂(g), in eV", "methods_and_checks": ["r²SCAN+rVV10. Each value is one local removal from the lowest structure that a search found, with ligands from within 5 Å. What stays behind was only relaxed, so a value is an upper bound, and can jump by several eV between members with the atom that was within reach and how well its hole heals. All the methods share those structures, so their agreement doesn't make such a jump a trend in etching. None has been checked against a measurement. RPBE, rev-vdW-DF2 and HSE06 are single points on the r²SCAN+rVV10 structures and lattice, and of those only rev-vdW-DF2 has dispersion. The cell keeps the untreated lattice, so a modified layer can be strained. Energies have no zero-point, thermal or spin–orbit terms, and none is a barrier."], "members": [{"member": "2.3 per nm², or 1/8 for each (1×1) cell of the unreconstructed face", "note": "Bonds cut: 3 C–C and 1 C–H. It had 1 of its 2 ligands, and took 1 from other atoms.", "r²SCAN+rVV10": 5.5, "RPBE": 5.14, "rev-vdW-DF2": 5.89, "HSE06": 5.66}, {"member": "4.6 per nm², or 1/4 for each (1×1) cell of the unreconstructed face", "note": "Bonds cut: 2 C–C. It had 2 of its 2 ligands already. With the rest in its lowest known form it would be 5.14 eV in r²SCAN+rVV10.", "r²SCAN+rVV10": 5.7, "RPBE": 4.81, "rev-vdW-DF2": 5.75, "HSE06": 5.95}, {"member": "6.8 per nm², or 3/8 for each (1×1) cell of the unreconstructed face", "note": "Bonds cut: 1 C–C and 1 C–H. It had 2 of its 2 ligands already.", "r²SCAN+rVV10": 4.06, "RPBE": 3.66, "rev-vdW-DF2": 4.29, "HSE06": 4.0}, {"member": "9.1 per nm², or 1/2 for each (1×1) cell of the unreconstructed face", "note": "Bonds cut: 2 C–C. It had 2 of its 2 ligands already.", "r²SCAN+rVV10": 7.57, "RPBE": 6.74, "rev-vdW-DF2": 7.53, "HSE06": 7.71}, {"member": "13.7 per nm², or 3/4 for each (1×1) cell of the unreconstructed face", "note": "Bonds cut: 2 C–C. It had 2 of its 2 ligands already.", "r²SCAN+rVV10": 6.48, "RPBE": 6.23, "rev-vdW-DF2": 6.89, "HSE06": 6.68}], "agreement": {"margin": 0.03, "all methods": {"on_each_member's_sign": {"agree": 5, "disagree": 0}, "on_each_pair's_order": {"agree": 9, "disagree": 1}}, "RPBE against r²SCAN+rVV10": {"on_each_member's_sign": {"agree": 5, "disagree": 0}, "on_each_pair's_order": {"agree": 9, "disagree": 1}, "mean_difference": -0.546, "mean_absolute_difference_as_percent_of_the_mean_size": 9.3, "mean_absolute_difference_in_changes_between_members_as_percent_of_their_mean_size": 21.9}, "rev-vdW-DF2 against r²SCAN+rVV10": {"on_each_member's_sign": {"agree": 5, "disagree": 0}, "on_each_pair's_order": {"agree": 9, "disagree": 1}, "mean_difference": 0.208, "mean_absolute_difference_as_percent_of_the_mean_size": 3.8, "mean_absolute_difference_in_changes_between_members_as_percent_of_their_mean_size": 15.5}, "HSE06 against r²SCAN+rVV10": {"on_each_member's_sign": {"agree": 5, "disagree": 0}, "on_each_pair's_order": {"agree": 10, "disagree": 0}, "mean_difference": 0.138, "mean_absolute_difference_as_percent_of_the_mean_size": 2.8, "mean_absolute_difference_in_changes_between_members_as_percent_of_their_mean_size": 8.5}}}, {"quantity": "the energy to take off CH₄(g), in eV", "methods_and_checks": ["r²SCAN+rVV10. Each value is one local removal from the lowest structure that a search found, with ligands from within 5 Å. What stays behind was only relaxed, so a value is an upper bound, and can jump by several eV between members with the atom that was within reach and how well its hole heals. All the methods share those structures, so their agreement doesn't make such a jump a trend in etching. None has been checked against a measurement. RPBE, rev-vdW-DF2 and HSE06 are single points on the r²SCAN+rVV10 structures and lattice, and of those only rev-vdW-DF2 has dispersion. The cell keeps the untreated lattice, so a modified layer can be strained. Energies have no zero-point, thermal or spin–orbit terms, and none is a barrier."], "members": [{"member": "2.3 per nm², or 1/8 for each (1×1) cell of the unreconstructed face", "note": "Bonds cut: 3 C–C and 3 C–H. It had 1 of its 4 ligands, and took 3 from other atoms.", "r²SCAN+rVV10": 3.41, "RPBE": 2.3, "rev-vdW-DF2": 3.15, "HSE06": 3.54}, {"member": "4.6 per nm², or 1/4 for each (1×1) cell of the unreconstructed face", "note": "Bonds cut: 2 C–C and 2 C–H. It had 2 of its 4 ligands, and took 2 from other atoms. With the rest in its lowest known form it would be -0.45 eV in r²SCAN+rVV10.", "r²SCAN+rVV10": 2.85, "RPBE": 1.39, "rev-vdW-DF2": 2.5, "HSE06": 2.9}, {"member": "6.8 per nm², or 3/8 for each (1×1) cell of the unreconstructed face", "note": "Bonds cut: 1 C–C and 1 C–H. It had 3 of its 4 ligands, and took 1 from other atoms.", "r²SCAN+rVV10": 0.71, "RPBE": 0.01, "rev-vdW-DF2": 0.85, "HSE06": 0.76}, {"member": "9.1 per nm², or 1/2 for each (1×1) cell of the unreconstructed face", "note": "Bonds cut: 2 C–C and 2 C–H. It had 2 of its 4 ligands, and took 2 from other atoms. With the rest in its lowest known form it would be -0.94 eV in r²SCAN+rVV10.", "r²SCAN+rVV10": 5.67, "RPBE": 4.6, "rev-vdW-DF2": 5.56, "HSE06": 5.89}, {"member": "13.7 per nm², or 3/4 for each (1×1) cell of the unreconstructed face", "note": "Bonds cut: 2 C–H and 2 C–C. It had 2 of its 4 ligands, and took 2 from other atoms.", "r²SCAN+rVV10": 4.08, "RPBE": 3.03, "rev-vdW-DF2": 3.78, "HSE06": 4.2}], "agreement": {"margin": 0.03, "all methods": {"on_each_member's_sign": {"agree": 4, "disagree": 0, "too_close_to_tell": 1}, "on_each_pair's_order": {"agree": 10, "disagree": 0}}, "RPBE against r²SCAN+rVV10": {"on_each_member's_sign": {"agree": 4, "disagree": 0, "too_close_to_tell": 1}, "on_each_pair's_order": {"agree": 10, "disagree": 0}, "mean_difference": -1.08, "mean_absolute_difference_as_percent_of_the_mean_size": 32.2, "mean_absolute_difference_in_changes_between_members_as_percent_of_their_mean_size": 14.2}, "rev-vdW-DF2 against r²SCAN+rVV10": {"on_each_member's_sign": {"agree": 5, "disagree": 0}, "on_each_pair's_order": {"agree": 10, "disagree": 0}, "mean_difference": -0.176, "mean_absolute_difference_as_percent_of_the_mean_size": 6.9, "mean_absolute_difference_in_changes_between_members_as_percent_of_their_mean_size": 10.5}, "HSE06 against r²SCAN+rVV10": {"on_each_member's_sign": {"agree": 5, "disagree": 0}, "on_each_pair's_order": {"agree": 10, "disagree": 0}, "mean_difference": 0.114, "mean_absolute_difference_as_percent_of_the_mean_size": 3.4, "mean_absolute_difference_in_changes_between_members_as_percent_of_their_mean_size": 3.8}}}]}